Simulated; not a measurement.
{"formula": "Cr12Al17", "space_group": "I-43m", "property": "altermagnetism and spin splitting", "method": {"name": "r²SCAN", "program": "The DFT code and BoltzTraP2 26.3.1", "known_error": "Its classing of a given order agreed with a second analysis for all 137 antiferromagnets in our tests, and r²SCAN overstated the largest splitting by 40% in the one metal that we set against photoemission (Yang et al., arXiv:2405.12575)."}, "notes": ["These values belong to the calculated collinear order, which may well not be the real one, and another order would have others.", "The remaining notes are on the crystal's structure and ground state.", "r²SCAN puts the magnetic metals Cr, Fe and Co too low in energy beside many of their compounds, so one that has been made can seem unstable, most of all where that element is among its competing phases.", "r²SCAN can give a metal moments that are too large, or that the real one lacks, and can choose the wrong order.", "r²SCAN's large moments on Cr made several metals' volumes over 5% too large in our tests."], "caution": "The crystal's structure or ground state is in some doubt; see the notes after the results.", "values": {"is_altermagnet": true, "largest_spin_moment_within_a_sphere_μB": 2.58, "wave_type": "d", "mean_splitting_in_the_top_1_eV_of_filled_states_eV": 0.035, "mean_splitting_in_the_bottom_1_eV_of_empty_states_eV": 0.039, "largest_splitting_in_those_filled_states_eV": 0.2, "largest_spin_polarisation_of_a_current_percent": null, "is_clearly_below_other_sorts_of_order": false, "best_other_order_less_best_altermagnet_meV_per_magnetic_atom": 0.4}, "structure": {"cell": {"a": 9.51}, "sites": [["Cr", "24g", 0.0875, 0.0875, 0.276], ["Al", "2a", 0, 0, 0], ["Al", "8c", 0.3247, 0.3247, 0.3247], ["Al", "24g", 0.1398, 0.1398, 0.5435]], "relaxed_in": "r²SCAN", "starting_structure": "a calculated one from the Open Quantum Materials Database"}, "ground_state": {"method": "r²SCAN", "program": "dft", "energy_above_hull_meV_per_atom": 220, "magnetic_order": "antiferromagnetic"}, "notes_on_the_results": {"notes": ["In the calculated order, spins are opposed in all of the Cr–Cr pairs at 2.35 Å and in 2/3 at 2.54 Å. The real crystal's pattern can be another.", "It is an altermagnet, of d-wave type. No translation or inversion takes one spin's atoms to the other's, but a twofold rotation does. So the two spins' bands are split, with a sign that changes across two surfaces through Γ. Of the orders that were searched, the best that isn't an altermagnet lies 9 meV per Cr higher. That compares the best order of each sort on the structure and k-points of the search's rougher runs, and so leaves out what each gains by relaxing. An order that alternates from cell to cell is no altermagnet. For each of the 5 distinct ways to double the cell, the one that is most like this order was also run, with no atom moved from this order's own relaxed structure. The lowest of those, which alternates across the (110) planes, lies within 4 meV per Cr of it, which is too close to rank. The energy that is given for the best other order counts the lowest of the doubled cells too.", "The splittings leave out spin–orbit coupling, and are between each band and the same band of the other spin at its k-point. A mean splitting is over a mesh of 251 k-points that is skewed to keep off the planes where symmetry allows no splitting. The largest splitting found in the top 1 eV of the filled states is 0.20 eV, between −0.80 and −0.60 eV from the Fermi level, at a point near k = (0.5, 0.5, 0.1). Bands are paired in order of energy, which understates a splitting where they cross. By BoltzTraP2, at 300 K and with one relaxation time for both spins, a current is polarised by 4% at most, which is less than the k-mesh resolves. Here k is in the reciprocal axes of the conventional cell.", "The remaining notes are on the crystal's structure and ground state.", "A non-collinear magnetic order, of which none was calculated, is likely to be lower.", "In its magnetic order, a distortion strains the crystal by up to 0.3% and shifts atoms by up to 0.09 Å, which is averaged out in the structure that is given."]}, "run_times": {"this_property": ["r²SCAN single point with band energies (29 atoms, 6×6×6 k-mesh, bands at 125 k-points, spin-polarised): 5.8 min on 16 vCPUs (Intel Xeon).", "BoltzTraP2, band interpolation and Boltzmann transport for one spin (29 atoms, 11 bands, 251 irreducible k-points): 4 s on 16 vCPUs (AMD EPYC).", "r²SCAN single point, 6 runs (spin-polarised): from 58 s (29 atoms, 128 k-points) to 4.3 min (58 atoms, 64 k-points) on 16 vCPUs (Intel Xeon), summing to 16 min.", "Together these used 5.7 vCPU-hours."]}}